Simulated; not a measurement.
{"formula": "BaY2CuO5", "space_group": "Pnma", "property": "a calculation that gave no result", "of": "the electronic and static permittivities, Born charges and optical vibrations at Γ", "method": {"name": "the dielectric response, starting from the crystal as relaxed in r²SCAN+U (U = 3 eV on Cu)", "program": "our DFT code", "in_general": "Perturbation theory gives the electronic permittivity and, except in most magnets, the Born charges. Where it can't take the ground state's functional, another stands in. Harmonic vibrations give the ions' part. Against measurements, r²SCAN's electronic permittivity was typically 5% off (HSE06's 2%), at worst 31% high or 66% low, and the top frequency 3%. Across 120 crystals, r²SCAN's static permittivity was typically 4% off below 20, and 21% above. Our DFT code gives the electrons' response and force constants. A repeat uses VASP. Our own scripts take slopes where runs give only forces or Berry phases, impose symmetry and sum rules, find the modes, and apply Gonze and Lee's formulas."}, "notes": ["Its times may leave out other runs that it had begun."], "structure": {"cell": {"a": 12.169, "b": 5.665, "c": 7.154}, "sites": [["Ba", "4c", 0.0952, 0.25, 0.0694], ["Y", "4c", 0.212, 0.25, 0.6155], ["Y", "4c", 0.426, 0.25, 0.8962], ["Cu", "4c", 0.34, 0.25, 0.2856], ["O", "4c", 0.4, 0.25, 0.5815], ["O", "8d", 0.0677, 0.507, 0.6644], ["O", "8d", 0.2279, 0.0046, 0.3557]], "relaxed_in": "r²SCAN+U (U = 3 eV on Cu)", "starting_structure": "a measured one from the Crystallography Open Database"}, "notes_on_the_results": {"notes": ["It was stopped before it finished."]}, "run_times": {"this_calculation": ["Our DFT code, r²SCAN+U finite-difference Γ-point phonons with their ground state, unfinished (72 atoms, 16 k-points, spin-polarised): 5.6 h on 16 vCPUs (Intel Xeon)."]}}